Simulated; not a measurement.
{"formula": "ZrOF2", "space_group": "Pca2_1", "property": "band gap", "method": {"name": "HSE06, without phonons or spin–orbit coupling, but for the values that name the coupling", "program": "dft"}, "notes": ["HSE06's band edges were sought on its k-mesh, at points where the ground state's bands lie at or near their edges, and where its own levels pointed to a narrower gap. So a place that symmetry doesn't fix is usually taken from those bands, and is only rough.", "Coordinates of k are in the reciprocal axes of the conventional cell."], "structure": {"cell": {"a": 5.267, "b": 7.444, "c": 4.997}, "sites": [["Zr", "4a", 0.0247, 0.1815, 0], ["O", "4a", 0.1449, 0.0388, 0.3427], ["F", "4a", 0.1831, 0.3361, 0.6978], ["F", "4a", 0.2063, 0.7037, 0.7941]], "relaxed_in": "r²SCAN+rVV10", "starting_structure": "a calculated one from the Open Quantum Materials Database"}, "values": {"band_gap_eV": 5.95, "gap_type": "indirect", "valence_top_at": "Γ", "conduction_bottom_at": "near k = (0.16, 0.02, 0.37)", "least_direct_gap_eV": 6.05, "least_direct_gap_at": "Γ", "band_gap_with_spin_orbit_eV": 5.94}, "ground_state": {"method": "r²SCAN+rVV10", "program": "dft", "energy_above_hull_meV_per_atom": 52, "band_gap_eV": 4.75, "magnetic_order": "none"}, "notes_on_the_results": {"notes": ["The gap with spin–orbit coupling is HSE06's, less the 0.01 eV that the coupling takes from the gap in r²SCAN on this structure."], "on_the_method": {"known_error": "In our tests on crystals other than halides to which it gave 4 to 6 eV, HSE06 missed 14 measured band gaps by 0.4 eV on average, nearly always too narrow, and 28 edges of absorption by as much, either way."}}, "run_times": {"this_property": ["HSE06 single point with band energies (16 atoms, 36 k-points, bands at 8 k-points): 31 s on 16 vCPUs (AMD EPYC).", "r²SCAN single point, 2 runs (16 atoms): 9 s (75 k-points) and 27 s (200 k-points) on 4 vCPUs (AMD EPYC).", "r²SCAN single point with band energies (16 atoms, 75 k-points, bands at 91 k-points): 11 s on 16 vCPUs (AMD EPYC).", "r²SCAN single point with band energies, 2 runs (16 atoms, 75 k-points): 12 s (bands at 17 k-points) and 18 s (bands at 21 k-points) on 4 vCPUs (AMD EPYC).", "r²SCAN+SOC single point with band energies (16 atoms, 75 k-points, with a search for the band edges over many further k-points): 45 s on 16 vCPUs (AMD EPYC).", "Together these used 28 vCPU-minutes.", "Of these, the runs added for a study of the band edges with spin–orbit coupling (methods run: r²SCAN, r²SCAN+SOC) used 19 vCPU-minutes.", "A calculation may also rest on runs that weren't added for it."]}}